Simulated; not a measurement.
{"formula": "CdSb2S3Br2", "space_group": "C2/m", "property": "band gap", "method": {"name": "HSE06, without phonons or spin–orbit coupling, but for the values that name the coupling", "program": "dft", "known_error": "In our tests on 150 semiconductors to which it gave 1 to 4 eV, HSE06 missed the measured gap by 0.3 eV on average, and was up to about 1 eV too narrow in ionic ones."}, "notes": ["HSE06's band edges were sought on its k-mesh, at points where the ground state's bands lie at or near their edges, and where its own levels pointed to a narrower gap. So a place that symmetry doesn't fix is usually taken from those bands, and is only rough.", "The change that spin–orbit coupling makes to the gap is from HSE06 made self-consistent with it.", "Coordinates of k are in the reciprocal axes of the conventional cell."], "values": {"band_gap_eV": 2.14, "gap_type": "indirect", "valence_top_at": "zone-boundary point k = (0, 0, 0.5)", "conduction_bottom_at": "zone-boundary point k = (1, 0, 0)", "least_direct_gap_eV": 2.2, "least_direct_gap_at": "near k = (0.58, 0, 0.2)", "band_gap_with_spin_orbit_eV": 2.1, "least_direct_gap_with_spin_orbit_eV": 2.15}, "structure": {"cell": {"a": 20.582, "b": 3.902, "c": 12.102, "beta": 119.48}, "sites": [["Cd", "4i", 0.1477, 0, 0.4405], ["Sb", "4i", 0.2058, 0, 0.0905], ["Sb", "4i", 0.452, 0, 0.212], ["S", "4i", 0.0332, 0, 0.2111], ["S", "4i", 0.1824, 0, 0.871], ["S", "4i", 0.3961, 0, 0.9778], ["Br", "4i", 0.289, 0, 0.6528], ["Br", "4i", 0.3985, 0, 0.4586]], "relaxed_in": "r²SCAN+rVV10", "starting_structure": "a calculated one from the Open Quantum Materials Database"}, "ground_state": {"method": "r²SCAN+rVV10", "program": "dft", "energy_above_hull_meV_per_atom": 6, "band_gap_eV": 1.69, "band_gap_with_spin_orbit_eV": 1.65, "magnetic_order": "none"}, "run_times": {"this_property": ["HSE06 single point with band energies, 2 runs (16 atoms): 34 s (12 k-points, bands at 3 k-points) and 54 s (24 k-points, bands at 2 k-points) on 16 vCPUs (Intel Xeon).", "HSE06+SOC single point with band energies (16 atoms, 12 k-points, bands at 3 k-points): 76 s on 32 vCPUs (Intel Xeon).", "Together these used 64 vCPU-minutes."]}}